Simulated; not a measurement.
{"formula": "K6MoP4", "space_group": "P6_3mc", "property": "electric field gradients and quadrupole couplings", "method": {"name": "r²SCAN+rVV10", "program": "dft", "known_error": "In our tests on 74 crystals, 83 quadrupole couplings of various elements lay typically 10% from the measured ones, and within 25% four times in five, though small ones can be far off."}, "notes": ["The gradients are for atoms at rest. Vzz is the tensor's principal value of largest size. A coupling is the size of eQVzz/h, for the isotope's tabulated quadrupole moment Q (Stone, IAEA, INDC(NDS)-0833, 2021). A site's number counts its element's sites in the structure's order."], "caution": "The crystal's structure or ground state is in some doubt; see the notes after the results.", "structure": {"cell": {"a": 9.984, "c": 7.897}, "sites": [["K", "6c", 0.1458, 0.8542, 0], ["K", "6c", 0.4683, 0.5317, 0.3151], ["Mo", "2b", "1/3", "2/3", 0.7065], ["P", "2b", "1/3", "2/3", 0.9976], ["P", "6c", 0.2058, 0.7942, 0.6137]], "relaxed_in": "r²SCAN+rVV10", "starting_structure": "a calculated one from the Alexandria database"}, "values": {"sites": {"K1": {"Vzz_1e21_V_per_m2": 1.46, "asymmetry": 0.42, "Vzz_axis": "at 79° to its shortest bond (to P)", "isotope": "39K", "quadrupole_coupling_size_MHz": 2.13, "highest_NQR_line_MHz": 1.09}, "K2": {"Vzz_1e21_V_per_m2": -2.68, "asymmetry": 0.2, "Vzz_axis": "at 40° to its shortest bond (to P)", "isotope": "39K", "quadrupole_coupling_size_MHz": 3.9, "highest_NQR_line_MHz": 1.96}, "Mo": {"Vzz_1e21_V_per_m2": 0.51, "asymmetry": 0.0, "isotope": "95Mo", "quadrupole_coupling_size_MHz": 0.27, "highest_NQR_line_MHz": 0.081}, "P1": {"Vzz_1e21_V_per_m2": -1.87, "asymmetry": 0.0}, "P2": {"Vzz_1e21_V_per_m2": -0.75, "asymmetry": 0.68}}}, "ground_state": {"method": "r²SCAN+rVV10", "program": "dft", "energy_above_hull_meV_per_atom": 0, "magnetic_order": "none"}, "notes_on_the_results": {"notes": ["The remaining notes are on the crystal's structure and ground state.", "At its size, the gap in r²SCAN+rVV10 is typically 20 to 40% too narrow, by our tests, and can be under half the real one."]}, "run_times": {"this_property": ["r²SCAN+rVV10 single point with electric field gradients (22 atoms, 80 k-points): 10 s on 16 vCPUs (AMD EPYC)."]}}